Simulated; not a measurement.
{"formula": "Eu3TiO6", "space_group": "Cmc2_1", "property": "plasma frequency and Fermi velocity", "method": {"name": "r²SCAN", "program": "The DFT code and BoltzTraP2 26.3.1", "known_error": "In our tests on 28 metals, its plasma frequencies missed the measured ones by 13% in the median and were mostly too high, most of all in the magnets Fe and FeSn, at 1.7 and 2.6 times the measured."}, "notes": ["BoltzTraP2 interpolated the bands from 325 irreducible k-points. The sums over the Fermi surface are at 300 K, without spin–orbit coupling. The plasma frequency is Drude's, unscreened. All electrons are taken to have one mean free path λ, which isn't calculated. Correlations that make electrons heavier are left out.", "r²SCAN puts europium's filled 4f states too high, so the real crystal may be a semiconductor, with no Fermi surface.", "These are the figures of the magnetic order that is given, and can change much with that order.", "The remaining notes are on the crystal's structure and ground state.", "r²SCAN can make the volume of a compound of divalent Eu 5% too small. It also binds trivalent Eu too weakly, by about 0.6 eV for each Eu atom beyond its usual error, in our test against measurement.", "r²SCAN can choose the wrong magnetic order in a metal."], "caution": "Some of these results are doubtful; see the notes after them.", "values": {"plasma_frequency_eV": 0.32, "rms_fermi_velocity_1e5_m_per_s": 0.22, "resistivity_times_mean_free_path_1e-16_ohm_m2": 119, "lowest_plasma_frequency_eV": 0.16, "highest_plasma_frequency_eV": 0.41, "resistivity_times_mean_free_path_along_best_axis_1e-16_ohm_m2": 69.2, "resistivity_times_mean_free_path_along_worst_axis_1e-16_ohm_m2": 387, "spin_polarisation_of_current_percent": 100}, "structure": {"cell": {"a": 9.162, "b": 11.585, "c": 5.614}, "sites": [["Eu", "4a", 0, 0.101, 0], ["Eu", "8b", 0.1958, 0.3973, 0.032], ["Ti", "4a", 0, 0.3059, 0.5712], ["O", "4a", 0, 0.2885, 0.2439], ["O", "4a", 0, 0.4528, 0.6884], ["O", "8b", 0.151, 0.2403, 0.7293], ["O", "8b", 0.1598, 0.013, 0.268]], "relaxed_in": "r²SCAN", "starting_structure": "a guess, made by putting other elements into another crystal's structure, and relaxing or resizing it with learned potentials"}, "ground_state": {"method": "r²SCAN", "program": "dft", "energy_above_hull_meV_per_atom": 0, "magnetic_order": "ferromagnetic", "kind_of_order_is_decided_in_this_method": false}, "notes_on_the_results": {"notes": ["The plasma frequency is 0.41 eV along a, 0.35 along c and 0.16 along b, with a root mean square of 0.32.", "The resistivity times λ is 69.2 × 10⁻¹⁶ Ω m² along a, 123 along c and 387 along b, with a harmonic mean of 119.", "The mean plasma frequency is 0.32 eV for the majority spin and 0.00 eV for the minority spin, which add in squares. In these sums the two spins have 1.24 and 0.00 states per eV and atom. With one relaxation time, the current's spin polarisation is 100%, in favour of the majority spin.", "A plasma frequency under 0.2 eV may be mostly the k-mesh's noise.", "The remaining notes are on the crystal's structure and ground state.", "Its Eu has a moment of about 6 μB, which marks it as trivalent, or nearly so. The real trivalent ion has no moment in its ground state, since its orbital moment, which is left out here, cancels its spin. r²SCAN also puts its one empty majority-spin 4f level at or just above the Fermi level, which closes any real gap or makes it far too narrow.", "The magnetic order is undecided, since the lowest states are too close to rank with confidence.", "r²SCAN puts europium's filled 4f states too high, which often closes a gap, and then makes its magnetic order unreliable. In that functional the crystal's electrons nearly fill whole bands, so the real one may well be a semiconductor."]}, "run_times": {"this_property": ["r²SCAN single point with band energies, 8 runs (20 atoms, 288 k-points, spin-polarised): from 41 s (bands at 54 k-points) to 2.9 min (bands at 160 k-points) on 16 vCPUs, summing to 12 min.", "BoltzTraP2, band interpolation and Boltzmann transport, 3 runs (20 atoms, 8 bands): from 3 s (54 irreducible k-points) to 3 s (325 irreducible k-points) on 4 vCPUs (Intel Xeon), summing to 9 s.", "Together these used 3.2 vCPU-hours."]}}